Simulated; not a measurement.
{"material": "amorphous SiO₂/largely crystalline HfO₂ with an oxide layer of 50% Ba and 50% Yb", "family": "dipole layers between amorphous silica and largely crystalline hafnia", "design": {"dopant": "Ba", "codopant": "Yb", "share": 50}, "added_cations_1e14_per_cm2": {"Ba": 3.63, "Yb": 3.63}, "method": "Learned potentials made this structure. NEP89 quenched the two films, and PET-MAD relaxed them, and then, with every mass set to 25 u, melted the middle of the stack at 5000 K, held it at 3200 K for 4.5 ps, cooled it to 1400 K in 9 ps and then to 100 K, and relaxed it. r²SCAN in VASP at 420 eV (PAW, Γ point, dipole correction) then relaxed it for up to 12 steps, towards 0.12 eV/Å. Atoms tagged 0 stayed where the potentials put them, and those tagged 2 moved as one body. A threshold shift is the vacuum step of a blank, which is the same stack with a layer of HfO₂, less this stack's. The learned potential is poor for open 4f shells, so it melted Lu in place of Yb, and only the DFT relaxation tells the two apart. There Yb is trivalent, with its 4f electrons held in the core, so their levels are left out of the gap. Our DFT code has no PAW file of Eu, Gd or Yb with 4f in the core, so VASP calculated these cells. The undoped ones are our DFT code's.", "check_against_measurements": "This method missed its check: for six elements, differences between mean shifts were 0.32 V off, where 0.25 was allowed and predicting no change gives 0.44. That supports a large change's direction, and not its size. The other quantities are unchecked. No measured shift was compared for Ba. No measured shift was compared for Yb.", "limits": "There is no silicon channel, gate metal or fixed charge, and the layer was put at the interface by hand. The potentials have no explicit long-range electrostatics. PET-MAD's energies favour large dipoles more than r²SCAN's do, so it probably exaggerates differences between layers. The slab's free faces can set its gap. The melt's height is fixed by an assumed volume for each oxide, which the added thickness mostly repeats.", "note": "This is one small glass. Its step scatters from glass to glass by 0.6 to 1.2 V, depending on the layer, so only the mean of many is a prediction. A state's shares are of its weight inside VASP's PAW spheres, and another division would give other shares.", "zero_of_the_shifts": "The blank only adds HfO₂ to HfO₂, which should shift nothing, yet its vacuum step lies 0.26 ± 0.05 V from that of the stack with no layer, for an unknown cause. So the zero of these shifts is unsure by about that much, and those from the blank were mostly more negative than the measured ones.", "threshold_shift_of_all_cells_V": {"mean": -0.922, "standard_error": 0.08, "cells": 127, "mean_from_the_stack_with_no_layer": -0.654}, "r2SCAN": {"vacuum_step_hafnia_less_silica_eV": -0.823, "slab_gap_eV": 4.487, "highest_filled_state_shares": {"Si": 0.0, "O": 0.9, "Hf": 0.01, "Ba": 0.01, "Yb": 0.09}, "lowest_empty_state_shares": {"Si": 0.0, "O": 0.15, "Hf": 0.84, "Ba": 0.0, "Yb": 0.01}, "threshold_shift_V": -1.259, "largest_force_left_eV_per_angstrom": 0.205, "dopants": {"Ba": {"effective_coordination_number": 5.43, "oxygen_bond_angstrom": 2.681, "share_of_its_oxygens_on_Si": 0.48, "share_of_its_oxygens_on_Hf": 0.57}, "Yb": {"effective_coordination_number": 4.85, "oxygen_bond_angstrom": 2.175, "share_of_its_oxygens_on_Si": 0.59, "share_of_its_oxygens_on_Hf": 0.47}}, "Si_O_Si_bridges": 41, "oxygens_on_one_Si": 14, "O_O_bonds": 0}, "structure_from_the_learned_potentials": {"cell_angstrom": [10.5, 10.5, 29.0], "elements": "Si Si Si O O Si O Si O O O O O Si O Si O Si O O O Si O O Si O O O O O Si Si Si O Si Si O Si O O O O Si O Si O O O O O Si Si O O O Si Si O O O Si O O Si O O O O O O O O Hf O O O Hf O O O O O O O O O O O Hf Hf O O O O Hf O Hf Hf Hf Hf Hf O O O O Hf O Hf O Hf Hf O O O O Hf O O Hf O Hf Hf Hf O O Hf Hf O Hf Hf O O O O Hf O O O O O O O O O O O Ba Yb O Ba Ba Yb O O O Yb Ba O O Yb O O", "tags": "100000100111101010100010000011111100110000011010001111111110111101101000122212212212222111111221112121211212122211211122211221112212212111221221111111111111111111", "positions_angstrom": [[4.192, 6.491, 11.844], [4.351, 6.326, 8.647], [2.448, 8.462, 7.798], [2.838, 4.144, 5.958], [7.627, 9.33, 5.1], [5.653, 1.527, 7.547], [4.905, 0.946, 8.838], [7.677, 0.293, 5.794], [6.146, 0.677, 6.228], [2.576, 3.777, 12.926], [8.296, 6.42, 12.352], [4.22, 6.251, 10.248], [1.571, 10.322, 15.821], [7.079, 5.138, 5.9], [7.133, 7.398, 14.384], [1.261, 4.443, 6.208], [0.216, 2.887, 9.885], [0.442, 7.311, 6.148], [4.654, 7.97, 12.237], [1.574, 8.473, 6.414], [0.241, 3.421, 5.406], [9.214, 2.897, 5.723], [4.988, 5.408, 12.745], [8.537, 1.519, 5.064], [8.112, 7.9, 5.73], [5.745, 7.101, 8.488], [7.882, 7.853, 7.351], [10.353, 6.924, 7.599], [8.845, 0.994, 9.58], [10.241, 10.483, 11.61], [10.455, 7.685, 9.087], [9.0, 10.148, 10.51], [8.812, 6.034, 10.874], [10.255, 6.619, 10.333], [7.291, 6.694, 8.34], [4.309, 4.074, 6.636], [6.97, 4.817, 14.304], [7.983, 6.083, 13.965], [3.362, 9.729, 8.146], [4.557, 2.524, 6.949], [8.149, 4.062, 5.339], [8.451, 0.153, 7.212], [8.473, 1.536, 8.081], [2.351, 1.995, 8.554], [3.318, 0.67, 9.065], [7.405, 5.312, 7.492], [1.474, 8.271, 9.125], [3.285, 7.091, 7.712], [7.002, 2.208, 8.15], [9.685, 7.836, 5.296], [3.209, 10.129, 15.64], [9.918, 3.465, 11.147], [9.538, 8.958, 9.509], [2.547, 6.201, 12.05], [8.711, 4.426, 10.7], [10.16, 1.055, 12.868], [5.326, 4.561, 14.111], [7.747, 9.724, 11.411], [0.416, 4.527, 11.98], [4.376, 4.826, 8.071], [2.069, 4.655, 11.7], [7.794, 6.693, 9.84], [5.162, 2.971, 13.936], [1.526, 3.341, 9.015], [0.984, 4.418, 7.827], [2.975, 0.416, 10.576], [1.086, 1.515, 13.5], [9.368, 2.627, 7.321], [9.437, 0.507, 14.187], [7.318, 6.586, 5.166], [1.026, 5.926, 5.57], [5.529, 4.662, 5.711], [1.559, 9.984, 19.83], [3.882, 6.419, 22.114], [6.369, 1.172, 23.873], [3.882, 9.918, 22.115], [6.457, 3.17, 19.64], [6.411, 6.419, 21.916], [1.164, 6.415, 21.937], [3.912, 1.001, 16.27], [6.368, 4.67, 23.87], [3.57, 1.165, 23.934], [5.519, 9.748, 17.996], [8.809, 8.166, 23.936], [1.124, 4.665, 23.893], [6.369, 8.175, 23.866], [9.138, 2.912, 22.122], [5.481, 7.005, 17.859], [9.418, 1.109, 18.612], [6.333, 9.761, 19.81], [8.339, 8.224, 16.985], [7.341, 4.96, 19.016], [2.742, 6.254, 18.191], [6.411, 9.926, 21.912], [2.421, 6.416, 23.517], [2.974, 10.032, 18.339], [1.223, 6.56, 19.698], [1.422, 2.807, 19.673], [10.256, 1.164, 22.416], [0.255, 1.472, 15.7], [7.662, 9.917, 23.501], [2.471, 8.153, 19.882], [1.166, 9.917, 21.936], [8.154, 10.209, 19.26], [3.75, 8.674, 16.197], [2.42, 2.914, 23.516], [2.959, 3.232, 18.291], [10.253, 4.663, 22.419], [0.138, 9.804, 18.402], [7.662, 6.416, 23.503], [2.42, 9.916, 23.517], [9.138, 9.914, 22.12], [5.414, 1.135, 20.122], [7.529, 7.871, 19.865], [6.413, 2.915, 21.914], [4.061, 1.361, 18.325], [2.693, 1.278, 19.982], [5.136, 4.682, 20.3], [7.661, 2.913, 23.502], [3.569, 8.166, 23.933], [5.0, 4.668, 22.397], [6.163, 6.369, 19.671], [9.129, 8.38, 18.8], [1.166, 2.91, 21.934], [3.884, 2.917, 22.118], [3.838, 8.169, 18.292], [2.923, 4.681, 16.735], [2.028, 3.045, 15.588], [4.999, 8.17, 22.395], [5.001, 1.168, 22.396], [5.007, 8.193, 20.205], [1.125, 8.167, 23.894], [8.808, 4.663, 23.934], [10.382, 6.809, 18.234], [10.254, 8.166, 22.419], [10.49, 8.148, 20.382], [8.285, 2.577, 19.208], [3.438, 10.374, 14.037], [1.125, 1.168, 23.893], [8.811, 1.162, 23.935], [5.65, 2.572, 17.95], [9.139, 6.416, 22.124], [3.568, 4.668, 23.932], [0.445, 2.369, 17.926], [9.415, 2.376, 12.213], [2.343, 4.211, 10.164], [9.271, 4.597, 17.458], [3.235, 2.058, 14.085], [9.781, 3.15, 15.247], [2.24, 9.24, 12.01], [7.103, 1.697, 15.263], [0.659, 4.361, 14.343], [4.426, 4.982, 15.425], [1.428, 5.597, 15.861], [6.337, 9.892, 14.672], [6.512, 8.87, 12.914], [0.198, 7.994, 15.846], [0.145, 1.188, 20.298], [0.572, 4.641, 20.039], [6.371, 8.461, 16.25], [9.123, 0.885, 16.685], [9.425, 5.882, 14.639]]}, "structure_after_r2SCAN": {"cell_angstrom": [10.5, 10.5, 29.0], "elements": "Si Si Si O O Si O Si O O O O O Si O Si O Si O O O Si O O Si O O O O O Si Si Si O Si Si O Si O O O O Si O Si O O O O O Si Si O O O Si Si O O O Si O O Si O O O O O O O O Hf O O O Hf O O O O O O O O O O O Hf Hf O O O O Hf O Hf Hf Hf Hf Hf O O O O Hf O Hf O Hf Hf O O O O Hf O O Hf O Hf Hf Hf O O Hf Hf O Hf Hf O O O O Hf O O O O O O O O O O O Ba Yb O Ba Ba Yb O O O Yb Ba O O Yb O O", "tags": "100000100111101010100010000011111100110000011010001111111110111101101000122212212212222111111221112121211212122211211122211221112212212111221221111111111111111111", "positions_angstrom": [[4.216, 6.376, 11.834], [4.351, 6.326, 8.647], [2.448, 8.462, 7.798], [2.838, 4.144, 5.958], [7.627, 9.33, 5.1], [5.653, 1.527, 7.547], [4.918, 0.934, 8.836], [7.677, 0.293, 5.794], [6.146, 0.677, 6.228], [2.667, 3.608, 12.767], [8.424, 6.291, 12.269], [4.174, 6.247, 10.228], [1.774, 10.107, 15.532], [7.079, 5.138, 5.9], [7.222, 7.198, 14.255], [1.261, 4.443, 6.208], [0.281, 2.772, 9.815], [0.442, 7.311, 6.148], [4.672, 7.84, 12.256], [1.574, 8.473, 6.414], [0.241, 3.421, 5.406], [9.214, 2.897, 5.723], [5.077, 5.238, 12.578], [8.537, 1.519, 5.064], [8.112, 7.9, 5.73], [5.745, 7.101, 8.488], [7.882, 7.853, 7.351], [10.353, 6.924, 7.599], [8.842, 0.972, 9.561], [10.306, 10.369, 11.454], [10.477, 7.658, 9.071], [9.015, 10.085, 10.427], [8.885, 5.922, 10.786], [10.31, 6.558, 10.278], [7.291, 6.694, 8.34], [4.309, 4.074, 6.636], [7.106, 4.608, 14.088], [8.102, 5.899, 13.85], [3.362, 9.729, 8.146], [4.557, 2.524, 6.949], [8.149, 4.062, 5.339], [8.451, 0.153, 7.212], [8.473, 1.536, 8.081], [2.381, 1.961, 8.471], [3.326, 0.665, 9.05], [7.405, 5.312, 7.492], [1.488, 8.26, 9.126], [3.285, 7.091, 7.712], [7.002, 2.208, 8.15], [9.685, 7.836, 5.296], [3.419, 9.912, 15.386], [9.968, 3.349, 11.067], [9.522, 8.91, 9.405], [2.575, 6.072, 12.065], [8.778, 4.317, 10.582], [10.279, 0.915, 12.728], [5.472, 4.34, 13.898], [7.771, 9.641, 11.317], [0.475, 4.416, 11.882], [4.376, 4.826, 8.071], [2.128, 4.542, 11.61], [7.832, 6.627, 9.816], [5.309, 2.759, 13.676], [1.558, 3.291, 8.952], [0.984, 4.418, 7.827], [2.963, 0.411, 10.554], [1.235, 1.349, 13.29], [9.368, 2.627, 7.321], [9.619, 0.285, 14.035], [7.318, 6.586, 5.166], [1.026, 5.926, 5.57], [5.529, 4.662, 5.711], [1.795, 9.754, 19.541], [4.159, 6.186, 21.811], [6.647, 0.94, 23.57], [4.16, 9.685, 21.812], [6.676, 2.94, 19.351], [6.689, 6.186, 21.613], [1.442, 6.182, 21.634], [4.094, 0.783, 16.031], [6.646, 4.437, 23.567], [3.847, 0.932, 23.631], [5.726, 9.584, 17.757], [9.086, 7.934, 23.633], [1.401, 4.432, 23.59], [6.646, 7.942, 23.563], [9.416, 2.679, 21.818], [5.712, 6.819, 17.593], [9.627, 0.888, 18.401], [6.578, 9.523, 19.543], [8.604, 8.021, 16.739], [7.518, 4.72, 18.672], [2.985, 6.01, 17.949], [6.688, 9.693, 21.609], [2.698, 6.183, 23.214], [3.196, 9.792, 18.066], [1.474, 6.328, 19.417], [1.68, 2.571, 19.394], [10.534, 0.931, 22.113], [0.438, 1.246, 15.552], [7.939, 9.684, 23.198], [2.701, 7.927, 19.59], [1.443, 9.684, 21.632], [8.402, 9.972, 19.04], [3.932, 8.451, 15.952], [2.698, 2.681, 23.213], [3.192, 3.005, 18.043], [10.531, 4.43, 22.116], [0.368, 9.595, 18.129], [7.939, 6.184, 23.2], [2.698, 9.683, 23.214], [9.416, 9.682, 21.816], [5.657, 0.903, 19.859], [7.762, 7.632, 19.55], [6.691, 2.682, 21.61], [4.306, 1.09, 18.067], [2.934, 1.036, 19.691], [5.388, 4.456, 20.018], [7.939, 2.68, 23.199], [3.846, 7.933, 23.63], [5.278, 4.435, 22.094], [6.403, 6.142, 19.379], [9.386, 8.169, 18.543], [1.443, 2.677, 21.631], [4.162, 2.684, 21.814], [4.046, 7.935, 18.022], [3.106, 4.432, 16.497], [2.211, 2.833, 15.375], [5.276, 7.937, 22.092], [5.279, 0.935, 22.093], [5.252, 7.961, 19.923], [1.402, 7.934, 23.59], [9.085, 4.43, 23.631], [10.638, 6.606, 17.968], [10.532, 7.933, 22.116], [10.745, 7.921, 20.097], [8.508, 2.363, 18.976], [3.672, 10.172, 13.786], [1.403, 0.935, 23.59], [9.089, 0.93, 23.632], [5.886, 2.306, 17.668], [9.416, 6.183, 21.821], [3.845, 4.435, 23.628], [0.675, 2.104, 17.667], [9.497, 2.251, 12.136], [2.396, 4.164, 10.066], [9.53, 4.381, 17.262], [3.384, 1.844, 13.831], [9.948, 2.897, 15.086], [2.268, 9.132, 11.927], [7.283, 1.566, 15.115], [0.792, 4.137, 14.19], [4.6, 4.746, 15.224], [1.607, 5.37, 15.662], [6.534, 9.742, 14.573], [6.562, 8.74, 12.824], [0.435, 7.774, 15.59], [0.402, 0.959, 20.025], [0.813, 4.405, 19.732], [6.622, 8.286, 16.095], [9.298, 0.657, 16.5], [9.538, 5.656, 14.526]]}, "run_times": ["melt and quench of 2 cells with the learned potential PET-MAD, 64 runs (162 atoms): 2,030 to 5,521 s each on 4 vCPUs (AMD EPYC, Intel Xeon).", "r²SCAN relaxation in VASP, 128 runs (162 atoms): 865 to 6,816 s each on 16 vCPUs (AMD EPYC, Intel Xeon).", "HSE06 single point in VASP, 4 runs (162 atoms): 1,138 to 2,024 s each on 16 vCPUs (AMD EPYC, Intel Xeon)."]}